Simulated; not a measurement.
{"subject": "Diffusion of one Ag adatom on Ru(0001)", "series": ["Adatoms on Ru(0001), in which the adatom changes", "Ag adatoms on metals' close-packed faces, in which the substrate's metal changes"], "substrate": "The cell has Ru₆₄ and one adatom, in 10.79 × 10.79 Å at 60°, and is 21.9 Å high. It was cut from the hcp crystal (a = 2.697 Å in r²SCAN+rVV10, and r²SCAN+rVV10's c/a of 1.577), with close-packed rows along x, and its lowest 32 atoms are held. The clean slab was relaxed in each semilocal method, also from one random shake, which found nothing lower by over 0.02 eV. No other reconstruction was tried, whatever the real face does.", "method": {"r²SCAN+rVV10": "Plane-wave PAW in the DFT code, with a cutoff of 450 eV (the middle of a smooth one), 3 × 3 k-points centred on Γ, Gaussian smearing of 0.15 eV extrapolated to zero, and a dipole correction. Sites and saddles were run without spin, unless a test of each found a lower magnetic state. Each site and saddle is converged to 0.03 eV/Å on DFT's own forces, and each saddle's DFT curvature along its path is negative or nearly zero, unless a doubt says otherwise. Forces had an SCF tolerance of 1e-6 eV an atom, which is looser than the default. Each energy had the default, and the program's search for lower electronic states.", "PBEsol": "Converged in the same way at its own lattice constant (-0.2%), with a cutoff of 420 eV. Its points began at r²SCAN+rVV10's, and it had no search of its own for other sites or paths.", "RPBE": "Converged in the same way at its own lattice constant (+1.4%), with a cutoff of 420 eV. Its points began at r²SCAN+rVV10's, and it had no search of its own for other sites or paths.", "search": "The learned potential PET-MAD-S v1.6.0 and then PET-OMAD-S v1.0.0, corrected to this case's 14 r²SCAN+rVV10 points, proposed the structures. From 6 unlike places it found 2 sites and traced 1 path between sites, and 5 exchanges with one surface atom, of which DFT followed the lowest if it came within about 0.6 eV of the hops. Every energy here is DFT's, but which sites a saddle joins, and the stability of each point in other directions, rest on that corrected potential. An exchange that DFT didn't follow can still end far below the adatom's lowest site.", "left_out": "The energies have no zero-point or thermal part, and no spin–orbit coupling. The cell is neutral, and the surface has no defects but those named."}, "known_errors": ["Against 87 measured barriers on flat faces, mostly of metals, r²SCAN+rVV10's median error is 26% (0.08 eV), more often too high than too low, which misses our mark of 20%. Between cases that share an adatom or a substrate and differ by over 0.1 eV, it has the right order in 169 of 186 pairs, with a mean error of 47% of the mean difference. The measurements have errors too, and those of different laboratories sometimes differ severalfold. On the 67 that all three have, the median errors are 25% in r²SCAN+rVV10, 26% in PBEsol and 19% in RPBE.", "Against 26 measured adsorption energies of metal atoms, nearly all on metals, r²SCAN+rVV10's median error is 26% (0.53 eV; always guessing the measured median gives 15%), and it binds too strongly in 21. That misses our mark of 10%.", "A harder search from other starts, begun on another potential, was made for 24 random cases of this sort. It changed none of 31 barriers by over 0.03 eV, and 2 more had a value in only one of the searches. Rearranged structures are only met by chance, and it met one over 0.1 eV below the usual search's lowest in 1 of those cases. In one its lowest site was 1.6 eV (20%) higher.", "In 15 random cases on flat metals, two more layers with a finer k-mesh and more vacuum changed barriers by a mean of 0.01 eV (2% of their mean size) and at most 0.03 eV, and adsorption energies by a mean of 0.04 eV (1% or less of their mean size) and at most 0.14 eV. In 1 case the larger cell gave no barrier. In one more the two cells' lowest sites were unlike structures, 2.8 eV apart.", "In 11 random cases on flat metals, a wider cell changed barriers by a mean of 0.01 eV (3% of their mean size) and at most 0.07 eV, and adsorption energies by a mean of 0.04 eV (1% of their mean size) and at most 0.11 eV. In one more the two cells' lowest sites were unlike structures, 1.1 eV apart."], "meanings": "An adsorption energy is from the clean slab and the free atom, and is negative where the atom binds. A barrier for hopping is the highest saddle on the lowest route that was found from the adatom's lowest site to a copy of it, less that site's energy. A structure counts as rearranged, and not as a site, if an atom of the slab has left its place, or if the adatom lies over 2 Å below where it would touch the slab from above (by covalent radii).", "doubts": ["Some of these results are doubtful; see the notes after them."], "energies_eV": {"barrier for hopping, in the easiest direction": {"r²SCAN+rVV10": 0.07, "PBEsol": 0.075, "RPBE": 0.055}, "adsorption energy": {"r²SCAN+rVV10": -3.012, "PBEsol": -2.955, "RPBE": -2.142}}, "agreement_between_methods": ["The barrier for hopping spans 0.020 eV among these 3 methods, or 30% of their mean size.", "The adsorption energy spans 0.870 eV among these 3 methods, or 32% of their mean size.", "They agree on the sign of each energy that more than one of them gives."], "rates_per_second": {"about": "At 25, 100, 250 and 400 °C, for crossing one copy of that saddle from the site that its barrier counts from, by transition-state theory with no tunnelling or recrossing. Every method takes r²SCAN+rVV10's prefactors, which treat the adatom alone, on a held slab, as a quantum harmonic oscillator. The prefactors haven't been checked against measurements, and an error of 0.1 eV in a barrier changes a rate 49-fold at 25 °C and 5.6-fold at 400 °C.", "hopping, in the easiest direction": {"prefactor": "1.1e12, 1.1e12, 1.1e12, 1.1e12 (from vibrations of 1.5, 1.5 and 4.1 THz at the site, and 2.0 and 4.2 THz across the saddle)", "note": "The barrier is under 3 kT from 25 °C in r²SCAN+rVV10, PBEsol and RPBE. The motion is then no longer by separate hops, and the rate is only a scale.", "r²SCAN+rVV10": "7.5e10, 1.3e11, 2.4e11, 3.4e11", "PBEsol": "6.1e10, 1.1e11, 2.2e11, 3.1e11", "RPBE": "1.3e11, 2.1e11, 3.4e11, 4.4e11", "fastest_over_slowest": "2.2, 1.9, 1.6, 1.4"}}, "routes_in_r²SCAN+rVV10": {"barrier for hopping, in the easiest direction": "Routes of this height span the whole plane. On the corrected potential one of them has 2 moves, of 1.6 and 1.5 Å, and advances by (2.7, 0.0) Å."}, "sites_and_saddles_in_r²SCAN+rVV10": {"lowest site": {"place": "an hcp hollow (above an atom of the second layer)", "nearest_neighbours_A": "3 Ru at 2.73", "height_over_the_clean_slab's_outermost_atom_A": 2.22, "most_displaced_atom_of_the_slab": "Ru, by 0.02 Å", "adatom's_Bader_charge_e": 0.04, "adatom's_Hirshfeld_moment_muB": 0.0, "change_in_the_work_function_eV": -0.49, "atoms_around_the_adatom_A": "Ag 0.00 0.00 0.00; Ru 1.36 -0.79 -2.23; Ru -1.37 -0.79 -2.23; Ru 0.00 1.58 -2.23; Ru 0.00 -3.11 -2.22; Ru 2.69 1.56 -2.22; Ru -2.70 1.56 -2.22"}, "saddle of the hop": {"energy_over_the_lowest_site_eV": 0.07, "place": "a bridge", "nearest_neighbours_A": "2 Ru at 2.66", "height_over_the_clean_slab's_outermost_atom_A": 2.25, "most_displaced_atom_of_the_slab": "Ru, by 0.04 Å", "adatom's_Bader_charge_e": 0.05, "adatom's_Hirshfeld_moment_muB": 0.0, "change_in_the_work_function_eV": -0.5, "adatom's_rough_share_of_the_motion_along_the_path": 0.99, "atoms_around_the_adatom_A": "Ag 0.00 0.00 0.00; Ru -1.38 0.01 -2.27; Ru 1.38 0.01 -2.27; Ru 0.00 -2.31 -2.23; Ru 0.00 2.33 -2.23; Ru -2.70 -2.32 -2.25; Ru 2.70 -2.32 -2.25; Ru -2.70 2.35 -2.25; Ru 2.70 2.35 -2.25"}, "other site 1": {"energy_over_the_lowest_site_eV": 0.004, "place": "an fcc hollow (above no atom of the second layer)", "nearest_neighbours_A": "1 Ru at 2.73, 2 Ru at 2.74", "height_over_the_clean_slab's_outermost_atom_A": 2.23, "most_displaced_atom_of_the_slab": "Ru, by 0.02 Å", "adatom's_Bader_charge_e": 0.04, "adatom's_Hirshfeld_moment_muB": 0.0, "change_in_the_work_function_eV": -0.5, "atoms_around_the_adatom_A": "Ag 0.00 0.00 0.00; Ru 0.00 -1.56 -2.24; Ru -1.36 0.81 -2.23; Ru 1.37 0.81 -2.23; Ru -2.69 -1.54 -2.23; Ru 2.70 -1.54 -2.23; Ru 0.00 3.13 -2.23"}}, "clean_surface": {"work_function_eV": {"r²SCAN+rVV10": 5.15, "PBEsol": 5.18, "RPBE": 4.85}, "top_layer's_d_band_centre_from_the_Fermi_level_eV": {"r²SCAN+rVV10": {"Ru": -1.57}}}, "free_atom": {"moment_muB": {"r²SCAN+rVV10": 1.0, "PBEsol": 1.0, "RPBE": 1.0}}, "notes_on_the_results": {"doubts": ["For the lowest site, saddle of the hop and other site 1, the program warned in r²SCAN+rVV10 that it couldn't rule out a lower magnetic state."]}, "run_times": ["r²SCAN+rVV10 relaxation of a bulk metal in the DFT code (2 atoms): 12 s on 8 vCPUs (AMD EPYC).", "r²SCAN+rVV10 relaxation of a clean slab (64 atoms): 898 s on 16 vCPUs (AMD EPYC).", "search for sites and paths on the learned potential PET-MAD-S v1.6.0 (65 atoms): 119 s on 8 vCPUs (AMD EPYC).", "r²SCAN+rVV10 single points that steer the search in the DFT code, 2 runs (65 atoms): 34 to 245 s each on 16 vCPUs (AMD EPYC).", "search for sites and paths on the learned potential PET-OMAD-S v1.0.0, corrected to the DFT points so far, 2 runs (65 atoms): 125 to 221 s each on 8 vCPUs (AMD EPYC, Intel Xeon).", "r²SCAN+rVV10 points that settle a minimum, and its search for lower states, in the DFT code, 2 runs (65 atoms): 849 to 1,453 s each on 16 vCPUs (AMD EPYC, Intel Xeon).", "r²SCAN+rVV10 points that settle a saddle, and its search for lower states, in the DFT code (65 atoms): 2,249 s on 16 vCPUs (AMD EPYC).", "r²SCAN+rVV10 single point of a clean slab, with the search for lower states, in the DFT code (64 atoms): 752 s on 16 vCPUs (AMD EPYC).", "r²SCAN+rVV10 states of a free atom in the DFT code (1 atoms): 28 s on 8 vCPUs (AMD EPYC).", "r²SCAN+rVV10 single points for the adatom's vibrations in the DFT code, 2 runs (65 atoms): 230 to 241 s each on 16 vCPUs (Intel Xeon).", "PBEsol relaxation of a bulk metal in the DFT code (2 atoms): 8 s on 8 vCPUs (AMD EPYC).", "PBEsol relaxation of a clean slab, 2 runs (64 atoms): 13 to 207 s each on 16 vCPUs (AMD EPYC).", "PBEsol single point of a clean slab, with the search for lower states, in the DFT code (64 atoms): 151 s on 16 vCPUs (AMD EPYC).", "PBEsol states of a free atom in the DFT code (1 atoms): 9 s on 8 vCPUs (AMD EPYC).", "PBEsol points that settle a minimum, and its search for lower states, in the DFT code, 2 runs (65 atoms): 273 to 558 s each on 16 vCPUs (AMD EPYC, Intel Xeon).", "PBEsol points that settle a saddle, and its search for lower states, in the DFT code (65 atoms): 426 s on 16 vCPUs (Intel Xeon).", "RPBE relaxation of a bulk metal in the DFT code (2 atoms): 8 s on 8 vCPUs (AMD EPYC).", "RPBE relaxation of a clean slab, 2 runs (64 atoms): 14 to 187 s each on 16 vCPUs (AMD EPYC).", "RPBE single point of a clean slab, with the search for lower states, in the DFT code (64 atoms): 196 s on 16 vCPUs (AMD EPYC).", "RPBE states of a free atom in the DFT code (1 atoms): 10 s on 8 vCPUs (AMD EPYC).", "RPBE points that settle a minimum, and its search for lower states, in the DFT code, 2 runs (65 atoms): 233 to 281 s each on 16 vCPUs (AMD EPYC, Intel Xeon 6975P-C).", "RPBE points that settle a saddle, and its search for lower states, in the DFT code (65 atoms): 332 s on 16 vCPUs (AMD EPYC)."]}